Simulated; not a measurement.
{"series": "Wet etching by H₂O₂, as an oxidant, with no further water molecules: Si(GeH₃)–GeH₃, with H or OH on the centre", "what_changes": "the number of OH groups on the centre", "about": "These values are gathered from the members' own records, and the series may have further members that aren't given here. A pair of members is compared in the methods that have both. The methods disagree on it if two put it in opposite orders, each by more than any stated margin, and it's otherwise too close to tell if one is within that margin. Signs are counted likewise. A percentage is null where the mean size is within the margin. Agreement between methods doesn't show that they're right.", "quantities": [{"quantity": "the free-energy barrier at 25 °C, in kJ/mol, as the largest rise from the separate reactants, their complex or an intermediate", "methods_and_checks": ["Each cluster is a free molecule, whose name gives the bond that breaks after a dash, or as atoms 1 and 2 of its SMILES, and one step's rate isn't a film's etch rate. The functionals' values are def2-TZVPD single points by PySCF 2.15.1, in SMD water unless another continuum is named, on B3LYP-D4's structures, which a learned potential proposed, and with B3LYP-D4's vibrations. Any CCSD(T) is Psi4 1.11's DLPNO, with MP2's correction to the basis limit and ωB97M-V's solvation. The separate reactants are the cluster alone, and the etchant with its waters, each at 1 mol/L but for water, which is pure. Every method's barrier is along the path whose top is the lowest found by ωB97M-V, though it may start from a minimum beside that path, and every method's highest free energy is on that same path, which needn't be the lowest by the other methods. These calculations missed their check against measurements. ωB97M-V's barriers are 13 kJ/mol (17%) off on average for molecules in water, and order 49 of 53 clearly different pairs rightly, but its differences are about as far off as the measured ones are large. Against films' etch rates it's 27 kJ/mol (30%) off for Si, Ge and their compounds, and 44 (54%) too low for metals' oxides. It orders only 24 of 35 clear pairs of films rightly, and wrongly makes nitride faster than silica in dilute HF, and Ge slower than Si in H₂O₂.", "In our oxidations by peroxides, ωB97M-V is on average 14 kJ/mol (about 12% of the barrier) above CCSD(T) at 100 highest saddles whose O–O is over 1.7 Å, by up to 49, but on average level with it at 292 shorter ones. So a barrier with a long O–O is probably too high, and its choice between two mechanisms with unlike O–O lengths is unreliable.", "The products' complex is the lowest oxidised form that was found, which may lie further steps beyond the last saddle."], "members": [{"member": "SiH₂(GeH₃)–GeH₃", "note": "Oxidation in one step. Its record lists a doubt.", "ωB97M-V": 163.6, "LC-ωPBE-D3(BJ)": 179.6, "ωB97M-V in C-PCM": 173.5}, {"member": "Si(GeH₃)(OH)₂–GeH₃", "note": "Oxidation in one step.", "ωB97M-V": 132.9, "PBE0-D3(BJ)": 111.7, "r²SCAN-D4": 69.2, "LC-ωPBE-D3(BJ)": 159.8, "ωB97M-V in C-PCM": 134.3}]}, {"quantity": "the path's highest free energy above the separate reactants at 25 °C, in kJ/mol", "methods_and_checks": ["Each cluster is a free molecule, whose name gives the bond that breaks after a dash, or as atoms 1 and 2 of its SMILES, and one step's rate isn't a film's etch rate. The functionals' values are def2-TZVPD single points by PySCF 2.15.1, in SMD water unless another continuum is named, on B3LYP-D4's structures, which a learned potential proposed, and with B3LYP-D4's vibrations. Any CCSD(T) is Psi4 1.11's DLPNO, with MP2's correction to the basis limit and ωB97M-V's solvation. The separate reactants are the cluster alone, and the etchant with its waters, each at 1 mol/L but for water, which is pure. Every method's barrier is along the path whose top is the lowest found by ωB97M-V, though it may start from a minimum beside that path, and every method's highest free energy is on that same path, which needn't be the lowest by the other methods. These calculations missed their check against measurements. ωB97M-V's barriers are 13 kJ/mol (17%) off on average for molecules in water, and order 49 of 53 clearly different pairs rightly, but its differences are about as far off as the measured ones are large. Against films' etch rates it's 27 kJ/mol (30%) off for Si, Ge and their compounds, and 44 (54%) too low for metals' oxides. It orders only 24 of 35 clear pairs of films rightly, and wrongly makes nitride faster than silica in dilute HF, and Ge slower than Si in H₂O₂.", "In our oxidations by peroxides, ωB97M-V is on average 14 kJ/mol (about 12% of the barrier) above CCSD(T) at 100 highest saddles whose O–O is over 1.7 Å, by up to 49, but on average level with it at 292 shorter ones. So a barrier with a long O–O is probably too high, and its choice between two mechanisms with unlike O–O lengths is unreliable.", "The products' complex is the lowest oxidised form that was found, which may lie further steps beyond the last saddle."], "members": [{"member": "SiH₂(GeH₃)–GeH₃", "ωB97M-V": 163.6, "LC-ωPBE-D3(BJ)": 179.6, "ωB97M-V in C-PCM": 173.5}, {"member": "Si(GeH₃)(OH)₂–GeH₃", "ωB97M-V": 132.9, "PBE0-D3(BJ)": 111.7, "r²SCAN-D4": 69.2, "LC-ωPBE-D3(BJ)": 159.8, "ωB97M-V in C-PCM": 134.3}]}, {"quantity": "the free energy of the whole reaction with the neutral reagent, between separate molecules with no explicit water at 25 °C, in kJ/mol", "methods_and_checks": ["Each cluster is a free molecule, whose name gives the bond that breaks after a dash, or as atoms 1 and 2 of its SMILES, and one step's rate isn't a film's etch rate. The functionals' values are def2-TZVPD single points by PySCF 2.15.1, in SMD water unless another continuum is named, on B3LYP-D4's structures, which a learned potential proposed, and with B3LYP-D4's vibrations. Any CCSD(T) is Psi4 1.11's DLPNO, with MP2's correction to the basis limit and ωB97M-V's solvation. The separate reactants are the cluster alone, and the etchant with its waters, each at 1 mol/L but for water, which is pure.", "Against eight measured equilibria, ωB97M-V's net reactions are 28 kJ/mol (109%) too favourable for the four in which HF replaces a borate's OH, and 6 (47%) off on average for the rest."], "members": [{"member": "SiH₂(GeH₃)–GeH₃", "ωB97M-V": -418.2, "PBE0-D3(BJ)": -396.6, "r²SCAN-D4": -407.6, "LC-ωPBE-D3(BJ)": -411.7, "CCSD(T)": -424.5, "ωB97M-V in C-PCM": -415.4}, {"member": "Si(GeH₃)(OH)₂–GeH₃", "ωB97M-V": -470.1, "PBE0-D3(BJ)": -449.2, "r²SCAN-D4": -461.9, "LC-ωPBE-D3(BJ)": -463.4, "CCSD(T)": -476.9, "ωB97M-V in C-PCM": -467.3}], "agreement": {"margin": 4.0, "all methods": {"on_each_member's_sign": {"agree": 2, "disagree": 0}, "on_each_pair's_order": {"agree": 1, "disagree": 0}}, "PBE0-D3(BJ) against ωB97M-V": {"on_each_member's_sign": {"agree": 2, "disagree": 0}, "on_each_pair's_order": {"agree": 1, "disagree": 0}, "mean_difference": 21.2, "mean_absolute_difference_as_percent_of_the_mean_size": 4.8, "mean_absolute_difference_in_changes_between_members_as_percent_of_their_mean_size": 1.3}, "r²SCAN-D4 against ωB97M-V": {"on_each_member's_sign": {"agree": 2, "disagree": 0}, "on_each_pair's_order": {"agree": 1, "disagree": 0}, "mean_difference": 9.4, "mean_absolute_difference_as_percent_of_the_mean_size": 2.1, "mean_absolute_difference_in_changes_between_members_as_percent_of_their_mean_size": 4.6}, "LC-ωPBE-D3(BJ) against ωB97M-V": {"on_each_member's_sign": {"agree": 2, "disagree": 0}, "on_each_pair's_order": {"agree": 1, "disagree": 0}, "mean_difference": 6.6, "mean_absolute_difference_as_percent_of_the_mean_size": 1.5, "mean_absolute_difference_in_changes_between_members_as_percent_of_their_mean_size": 0.4}, "CCSD(T) against ωB97M-V": {"on_each_member's_sign": {"agree": 2, "disagree": 0}, "on_each_pair's_order": {"agree": 1, "disagree": 0}, "mean_difference": -6.55, "mean_absolute_difference_as_percent_of_the_mean_size": 1.5, "mean_absolute_difference_in_changes_between_members_as_percent_of_their_mean_size": 1.0}, "ωB97M-V in C-PCM against ωB97M-V": {"on_each_member's_sign": {"agree": 2, "disagree": 0}, "on_each_pair's_order": {"agree": 1, "disagree": 0}, "mean_difference": 2.8, "mean_absolute_difference_as_percent_of_the_mean_size": 0.6, "mean_absolute_difference_in_changes_between_members_as_percent_of_their_mean_size": 0.0}}}]}